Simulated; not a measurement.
{"series": "CH3C(CH)NCCHN*, on the clean faces of conductors", "what_changes": "the face", "about": "These values are gathered from the members' own records, and the series may have further members that aren't given here. A pair of members is compared in the methods that have both. The methods disagree on it if two put it in opposite orders, each by more than any stated margin, and it's otherwise too close to tell if one is within that margin. Signs are counted likewise. A percentage is null where the mean size is within the margin. Agreement between methods doesn't show that they're right.", "quantities": [{"quantity": "the energy of 5 CH4(g) + 2 NH3(g) → CH3C(CH)NCCHN* + 10.5 H2(g), in eV", "methods_and_checks": ["Plane-wave PAW DFT. rev-vdW-DF2 made the structures and vibrations, from starts that learned potentials proposed, and r²SCAN+rVV10, optB88-vdW and RPBE are single points on those structures. optB88-vdW is close kin to rev-vdW-DF2, so their agreement shows little, and RPBE has no dispersion, so it binds large fragments too weakly. A star marks what is adsorbed. Each fragment is alone in its cell on a clean face, where a film that grows is crowded and rough. Energies are electronic, with no zero-point energy unless they say so. Against 9 binding energies of H, O and small molecules on Ru, Rh and Ir, derived from measurements, the mean absolute error was 0.33 eV (29% of the mean size) in rev-vdW-DF2, 0.49 (43%) in r²SCAN+rVV10, 0.33 (29%) in optB88-vdW and 0.29 (25%) in RPBE. In rev-vdW-DF2, all of them were too strong. RPBE's error is mostly that of NH₃ and two alkanes, which it binds too weakly or not at all. In rev-vdW-DF2, 7 differences between them of over 0.2 eV (0.61 on average) were 25% off, and 100% had the right sign. So rev-vdW-DF2 missed our pass mark (0.2 eV and 25%, with differences under 50% off and 85% right in sign). Trends between faces are barely tested. No measured case had a halogen, a precursor or a large ligand, or was on Mo or a compound."], "members": [{"member": "CoAl(110)", "note": "It has a moment, but r²SCAN+rVV10 would make the whole slab a magnet. So that method ran without spin, and its energy includes rev-vdW-DF2's change with spin, of -0.01 eV.", "rev-vdW-DF2": 5.5, "r²SCAN+rVV10": 6.07, "optB88-vdW": 5.47, "RPBE": 7.98}, {"member": "CoSi(100)", "rev-vdW-DF2": 6.38, "r²SCAN+rVV10": 7.16, "optB88-vdW": 6.32, "RPBE": 8.73}, {"member": "CoSi₂(110)", "rev-vdW-DF2": 5.64, "r²SCAN+rVV10": 6.3, "optB88-vdW": 5.57, "RPBE": 7.81}], "agreement": {"margin": 0.05, "all methods but RPBE": {"on_each_member's_sign": {"agree": 3, "disagree": 0}, "on_each_pair's_order": {"agree": 3, "disagree": 0}}, "all methods": {"on_each_member's_sign": {"agree": 3, "disagree": 0}, "on_each_pair's_order": {"agree": 2, "disagree": 1}}, "r²SCAN+rVV10 against rev-vdW-DF2": {"on_each_member's_sign": {"agree": 3, "disagree": 0}, "on_each_pair's_order": {"agree": 3, "disagree": 0}, "mean_difference": 0.67, "mean_absolute_difference_as_percent_of_the_mean_size": 11.5, "mean_absolute_difference_in_changes_between_members_as_percent_of_their_mean_size": 23.9}, "optB88-vdW against rev-vdW-DF2": {"on_each_member's_sign": {"agree": 3, "disagree": 0}, "on_each_pair's_order": {"agree": 3, "disagree": 0}, "mean_difference": -0.0533, "mean_absolute_difference_as_percent_of_the_mean_size": 0.9, "mean_absolute_difference_in_changes_between_members_as_percent_of_their_mean_size": 4.5}, "RPBE against rev-vdW-DF2": {"on_each_member's_sign": {"agree": 3, "disagree": 0}, "on_each_pair's_order": {"agree": 2, "disagree": 1}, "mean_difference": 2.33, "mean_absolute_difference_as_percent_of_the_mean_size": 40.0, "mean_absolute_difference_in_changes_between_members_as_percent_of_their_mean_size": 35.2}}}]}